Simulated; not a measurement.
{"formula": "Cs4Mg3CdF12", "space_group": "R-3m", "property": "band gap", "method": {"name": "HSE06, without phonons or spin–orbit coupling, but for the values that name the coupling", "program": "dft"}, "notes": ["HSE06's band edges were sought on its k-mesh, at points where the ground state's bands lie at or near their edges, and where its own levels pointed to a narrower gap. So a place that symmetry doesn't fix is usually taken from those bands, and is only rough.", "Coordinates of k are in the reciprocal axes of the conventional cell."], "values": {"band_gap_eV": 7.75, "gap_type": "indirect", "valence_top_at": "near k = (0.19, 0, 1.08)", "conduction_bottom_at": "Γ", "least_direct_gap_eV": 7.82, "least_direct_gap_at": "Γ", "band_gap_with_spin_orbit_eV": 7.72}, "structure": {"cell": {"a": 6.219, "c": 29.794}, "sites": [["Cs", "6c", 0, 0, 0.2158], ["Cs", "6c", 0, 0, 0.3695], ["Mg", "3a", 0, 0, 0], ["Mg", "6c", 0, 0, 0.091], ["Cd", "3b", 0, 0, 0.5], ["F", "18h", 0.1384, 0.8616, 0.9563], ["F", "18h", 0.158, 0.842, 0.125]], "relaxed_in": "r²SCAN", "starting_structure": "a guess, made by putting other elements into another crystal's structure, and relaxing or resizing it with learned potentials"}, "ground_state": {"method": "r²SCAN", "program": "dft", "energy_above_hull_meV_per_atom": 0, "band_gap_eV": 6.38, "magnetic_order": "none"}, "notes_on_the_results": {"notes": ["The gap with spin–orbit coupling is HSE06's, less the 0.03 eV that the coupling takes from the gap in r²SCAN on this structure."], "on_the_method": {"known_error": "In our tests on 19 halides to which it gave over 6 eV, HSE06 was 2 eV narrower than the measured gap on average."}}, "run_times": {"this_property": ["HSE06 single point with band energies (20 atoms, 25 k-points, bands at 4 k-points): 32 s on 16 vCPUs (Intel Xeon).", "r²SCAN+SOC single point with band energies (20 atoms, 32 k-points, with a search for the band edges over many further k-points): 10 s on 16 vCPUs (Intel Xeon).", "Together these used 11 vCPU-minutes.", "Of these, the runs added for a study of the band edges with spin–orbit coupling (methods run: r²SCAN+SOC) used 2.7 vCPU-minutes.", "A calculation may also rest on runs that weren't added for it."]}}